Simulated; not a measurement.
{"property": "core-level binding energies and their shifts (XPS)", "surface": "Mo(110), with half a layer of O in threefold hollows (2×1)", "species": "OH (hydroxyl radical), adsorbed whole. Its O is bonded to 3 Mo of the surface, in a hollow with no atom of the next layer beneath it.", "structure_from": "r²SCAN+rVV10 in our DFT code relaxed it, after a search with a learned potential. It's the lowest structure found in which the adsorbate stays whole, and its reactions, which may lead lower, weren't searched for. In that functional it lies at -4.28 eV from the clean slab and the free adsorbate.", "series": ["Core levels after adsorption of the radicals CH3, NH2, OH and F on Mo(110), with half a layer of O in threefold hollows (2×1), changing the element", "Core levels after adsorption of OH on metals with adsorbed O, changing the metal, with its usual cover of O", "Core levels after adsorption of OH on the metals, nitrides and oxides that meet in selective deposition, changing the surface"], "slab": "The slab was cut from the bulk crystal, with 4 atomic layers. The lowest 2 are held at the bulk's places. Here its cell has 64 Mo, 9 O and H in all, on 1.12 nm², which makes 0.89 of the added species per nm². The pattern of O is borrowed from W(110).", "definition": "A binding energy is the energy that takes one electron out of that atom's core shell, with the other electrons relaxed and the nuclei held, as in the main line of an X-ray photoelectron spectrum (XPS). It counts from the Fermi level. For a shift from a gas, the clean face's work function is added. A shift is this line less the other, so that a positive one is a higher binding energy. Its initial-state part is the change in the depth of the shell's Kohn–Sham level without a hole, and its final-state part is the rest, which is negative where the hole is better screened. Satellites, multiplets and vibrations are left out.", "method": "Plane-wave PAW DFT in VASP 6.6.1, in r²SCAN, RPBE and PBEsol, all on that one structure, with a cutoff of 450 eV, real-space projectors, Gaussian smearing of 0.15 eV, a Γ-centred 3×3 mesh, and the Coulomb kernel cut off across the vacuum. The PAW files are Mo_sv, O and H. Each energy is the difference of two self-consistent total energies, with and without the hole (ΔSCF). The hole is spherical and has no spin, and the rest of the core is frozen. The runs have no spin. The electron goes to the Fermi level. Our own classical correction, for a charge and its mirror image with the calculated dipole, takes out the repulsion of the hole's periodic images. Charges are Bader's, from critic2, and count the hole's own. They're only a rough guide to a shift, since a hole makes its atom's basin swell, and the border between two atoms of one element moves easily. So a species' gain of Bader electrons overstates what the hole draws from the slab, most of all where its atom is bonded to the surface. A bond here is a distance within about 0.4 Å of the sum of two covalent radii.", "scale": "The calculation gives only differences, so each functional is made to match one measured line of each element, which no shift depends on: O 1s at 539.9 eV in H2O gas (as given by Ozaki et al., 2016); Mo 3d5/2 at 227.9 eV from the Fermi level in molybdenum (as given by the X-Ray Data Booklet).", "known_errors": "Our lab check was on faces of metals, clean and with atoms or small molecules. r²SCAN missed 19 measured shifts of the substrate's own top atoms by 0.07 eV on average, or 20% of their mean size (RPBE by 0.06 eV and PBEsol by 0.06 eV), and by 0.1 at most, and had the right sign in 15 of the 15 of 0.2 eV or more. It missed 34 binding energies by 0.20 eV on average, or 0.05% (RPBE by 0.26 eV and PBEsol by 0.27 eV), and by 0.7 at most. In a change of those from one species or surface to another it missed by 0.29 eV, or 23% of the changes' mean size. That met our own marks. On the molecules by which we chose the PAW files, r²SCAN's shifts differed on average from those of all-electron PySCF, whose whole core relaxes, by 0.03 eV for O (2%; 8 molecules; 0.05 eV in the final-state part alone) and 0.17 eV for Mo (3%; 4 molecules; 0.04 eV in the final-state part alone). In tests on Al, Cu or Ru, a line moved by 0.02 eV on average and 0.07 at most with the holes twice as far apart, at the same coverage (6 holes, in PBEsol); by 0.01 eV on average and 0.02 at most with a finer k-mesh (6 holes, in PBEsol); by 0.04 eV on average and 0.14 at most with a cutoff of 600 eV and exact projectors (6 holes, in r²SCAN). At the top of a tall species the holes' distance moved one by 0.11 eV. No thicker slab of a metal was tested. No shift of a surface species from a free molecule was checked against measurements, and such a one also has the error of the face's vacuum level. The lines are for this coverage, and include the field of the species in the other cells. In three PBEsol tests outside metals, a quarter of the coverage moved a line by 0.14 to 0.37 eV, or 14 to 27% of the species' change to the vacuum level. A line also depends on its structure: bonds 0.02 Å shorter moved one molecule's Hf 4f by 0.22 eV.", "substrate": {"about": "Its own lines are of a hole in a supercell of 64 atoms of the bulk crystal, at the slab's calculated lattice. The scales' crystals have lattices of their own, so even a pure metal's line can differ a little from the one that sets its scale.", "binding_energy_eV": {"Mo 3d5/2": {"r²SCAN": 227.9, "RPBE": 227.9, "PBEsol": 227.9}}, "clean_face's_work_function_eV": {"r²SCAN": 5.09, "RPBE": 4.9, "PBEsol": 5.16}, "work_function_with_the_species_in_r²SCAN_eV": 4.8}, "lines": [{"line": "O 1s", "atom": "O1", "which_is": "O in OH, bonded to H, and to 3 Mo of the surface", "atoms_like_it_with_itself": 1, "bond_lengths_ang": {"H": [0.97], "surface Mo": [2.1, 2.23, 2.24]}, "height_over_the_clean_face's_outermost_heavy_atom_ang": 0.3, "binding_energy_eV": {"r²SCAN": 532.12, "RPBE": 532.09, "PBEsol": 532.25}, "shifts": [{"from": "free H2O's O bonded to 2 H", "eV": {"r²SCAN": -2.69, "RPBE": -2.91, "PBEsol": -2.5}, "initial-state_part_in_r²SCAN_eV": 2.18, "final-state_part_in_r²SCAN_eV": -4.87}], "in_r²SCAN": {"bader_charge_without_and_with_the_hole_e": [-1.26, -0.85], "species'_gain_of_bader_electrons_with_the_hole": 0.46, "correction_for_the_hole's_images_already_included_eV": -0.01}}, {"line": "Mo 3d5/2", "atom": "Mo2", "which_is": "surface Mo bonded to O and 10 Mo, and to O of the species", "atoms_like_it_with_itself": 2, "bond_lengths_ang": {"O": [2.07], "Mo": "2.60 to 3.24", "species O": [2.23]}, "height_over_the_clean_face's_outermost_heavy_atom_ang": -1.1, "binding_energy_eV": {"r²SCAN": 228.14, "RPBE": 228.1, "PBEsol": 228.1}, "shifts": [{"from": "the substrate's own line", "eV": {"r²SCAN": 0.25, "RPBE": 0.2, "PBEsol": 0.2}, "initial-state_part_in_r²SCAN_eV": 0.39, "final-state_part_in_r²SCAN_eV": -0.14}], "in_r²SCAN": {"bader_charge_without_and_with_the_hole_e": [0.55, 0.11], "range_of_the_like_atoms'_initial-state_shifts_from_this_one_eV": [0.0, 0.05], "correction_for_the_hole's_images_already_included_eV": 0.0}}, {"line": "Mo 3d5/2", "atom": "Mo3", "which_is": "surface Mo bonded to 2 O and 10 Mo, and to O of the species", "atoms_like_it_with_itself": 1, "bond_lengths_ang": {"O": [2.04, 2.06], "Mo": "2.68 to 3.17", "species O": [2.24]}, "height_over_the_clean_face's_outermost_heavy_atom_ang": -1.1, "binding_energy_eV": {"r²SCAN": 228.42, "RPBE": 228.37, "PBEsol": 228.37}, "shifts": [{"from": "the substrate's own line", "eV": {"r²SCAN": 0.53, "RPBE": 0.48, "PBEsol": 0.48}, "initial-state_part_in_r²SCAN_eV": 0.66, "final-state_part_in_r²SCAN_eV": -0.13}], "in_r²SCAN": {"bader_charge_without_and_with_the_hole_e": [0.8, 0.34], "correction_for_the_hole's_images_already_included_eV": 0.0}}], "agreement_of_the_functionals": {"shifts_whose_sign_they_agree_on": 3, "shifts_whose_sign_they_disagree_on": 0, "their_mean_span": "0.17 eV, or 15% of the shifts' mean size"}, "clean_face's_top_atoms'_binding_energies_in_r²SCAN_eV": ["O bonded to 3 Mo, 0.0 Å deep: 530.12", "Mo bonded to 2 O and 10 Mo, 1.1 Å deep: 228.29", "Mo bonded to O and 10 Mo, 1.2 Å deep: 228.05", "Mo bonded to 14 Mo, 3.4 Å deep: 228.01"], "structure": {"about": "In Å, with z along the outward normal. The atoms with lines are numbered, and the rest of the species and the slab's nearest atoms follow.", "cell_ang": [[10.891, 0.0, 0.0], [-3.63, 10.268, 0.0], [0.0, 0.0, 20.0]], "atoms": ["O1 0.00 0.00 0.00", "Mo2 0.20 1.72 -1.41", "Mo3 -1.46 -0.98 -1.38", "H 0.24 -0.03 0.94", "O -2.88 -0.02 -0.27", "O -1.94 -2.63 -0.25", "O 1.71 2.52 -0.25", "Mo 1.21 -0.96 -1.42", "Mo -2.40 1.61 -1.42", "Mo -0.64 4.19 -1.45", "O 2.65 -0.08 -0.25", "Mo 1.27 2.90 -3.60", "Mo -0.55 0.33 -3.63", "Mo -2.37 -2.26 -3.62", "Mo -0.54 -3.55 -1.39", "Mo -4.26 -0.87 -1.47", "Mo 3.10 1.56 -1.39", "Mo -1.47 2.89 -3.66", "Mo -3.36 -3.43 -1.47", "Mo 2.20 4.12 -1.39", "Mo -3.27 0.32 -3.61", "Mo 0.34 -2.24 -3.65", "Mo 2.17 0.33 -3.58", "O 0.74 5.07 -0.28"]}, "run_times": ["the ground state of a slab in VASP, in PBEsol and then RPBE and then r²SCAN (74 atoms): 3,040 s on 16 vCPUs (AMD EPYC).", "a core hole of a slab in VASP, in PBEsol and then RPBE and then r²SCAN, 3 runs (74 atoms): 2,508 to 4,639 s each on 16 vCPUs (AMD EPYC)."]}